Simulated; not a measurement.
{"formula": "C10H11ClN3O4P", "space_group": "P-1", "property": "orbital make-up of the electronic states", "method": {"name": "r²SCAN+rVV10, with Löwdin's projections of the states", "program": "our DFT code", "known_error": "In our tests on 61 crystals, our DFT code and VASP agreed within 0.05 eV on a centre and 1 point on a share nine times in ten, but another choice of orbitals often changes a share by 10 to 60% of itself, and typically moves a centre by 0.1 eV, or by 0.3 for an early metal's d and 0.7 for a metal's p."}, "notes": ["Our DFT code projects the states on free atoms' orbitals, made orthogonal by Löwdin's method, and our own script averages over energy, so counts and shares are approximate.", "A shell's centre is the mean energy of the middle 80% of its filled states, over all its element's atoms, and its marks are the means around their 10% and 90% points. Its count includes its share of the bonds, so a formally empty shell has one too.", "What a shell has below the lowest energy that is counted, as in the 2s bands of N, O and F, is left out, so its count can be short.", "Energies are from the valence-band top, and states are counted down to −12 eV. A shell may have gaps between its marks, so its centre is a mean and needn't be a level. Weight in a distant band can pull a mark far out, and the centre too.", "The shares of the highest filled and the lowest empty state are means over any states that are degenerate with them. Those within 0.3 eV can differ, since a flatter band nearby can outweigh that state.", "The rest of the states lies in shells that aren't named, such as most elements' outer s, or in no orbital, as between the atoms.", "The remaining notes are on the crystal's structure and ground state.", "In a crystal of molecules, the gap in r²SCAN+rVV10 was typically 35 to 45% narrower than by G₀W₀ in our tests."], "values": {"filled_shells": {"C 2p": {"electrons_per_atom": 2.8, "centre_eV": -5.25, "lower_mark_eV": -9.5, "upper_mark_eV": -1.0}, "H 1s": {"electrons_per_atom": 0.6, "centre_eV": -5.71, "lower_mark_eV": -9.1, "upper_mark_eV": -2.9}, "P 3p": {"electrons_per_atom": 1.2, "centre_eV": -6.47, "lower_mark_eV": -9.6, "upper_mark_eV": -2.8}, "O 2p": {"electrons_per_atom": 4.6, "centre_eV": -3.87, "lower_mark_eV": -7.4, "upper_mark_eV": -1.2}, "N 2p": {"electrons_per_atom": 3.3, "centre_eV": -5.94, "lower_mark_eV": -9.2, "upper_mark_eV": -1.0}, "Cl 3p": {"electrons_per_atom": 5.1, "centre_eV": -3.41, "lower_mark_eV": -6.8, "upper_mark_eV": -1.7}}, "shares_within_0.3_eV_of_the_valence_band_top_percent": {"C 2p": 59, "N 2p": 31, "O 2p": 7, "Cl 3p": 2, "the rest": 1}, "shares_within_0.3_eV_of_the_conduction_band_bottom_percent": {"C 2p": 47, "N 2p": 34, "O 2p": 12, "Cl 3p": 2, "H 1s": 1, "the rest": 4}, "shares_of_the_highest_filled_state_percent": {"C 2p": 60, "N 2p": 31, "Cl 3p": 4, "O 2p": 3, "P 3p": 1, "the rest": 1}, "shares_of_the_lowest_empty_state_percent": {"C 2p": 54, "N 2p": 24, "O 2p": 15, "Cl 3p": 2, "the rest": 4}}, "structure": {"cell": {"a": 5.58, "b": 8.869, "c": 13.491, "alpha": 107.01, "beta": 93.35, "gamma": 96.72}, "sites": [["C", "2i", 0.0116, 0.2458, 0.2618], ["C", "2i", 0.0167, 0.9783, 0.2718], ["C", "2i", 0.0969, 0.9159, 0.7676], ["C", "2i", 0.1284, 0.3244, 0.6047], ["C", "2i", 0.2277, 0.0255, 0.3385], ["C", "2i", 0.2244, 0.2951, 0.3298], ["C", "2i", 0.322, 0.4185, 0.0903], ["C", "2i", 0.3272, 0.1853, 0.3668], ["C", "2i", 0.3285, 0.9696, 0.835], ["C", "2i", 0.4218, 0.1373, 0.8669], ["H", "2i", 0.0611, 0.1458, 0.7507], ["H", "2i", 0.0738, 0.2122, 0.5436], ["H", "2i", 0.1747, 0.4201, 0.5706], ["H", "2i", 0.2067, 0.4436, 0.0307], ["H", "2i", 0.2574, 0.6998, 0.8208], ["H", "2i", 0.2775, 0.295, 0.0891], ["H", "2i", 0.2839, 0.3148, 0.6545], ["H", "2i", 0.3117, 0.9413, 0.3681], ["H", "2i", 0.3074, 0.4183, 0.3541], ["H", "2i", 0.3365, 0.2351, 0.8549], ["H", "2i", 0.5123, 0.4446, 0.08], ["P", "2i", 0.0235, 0.5308, 0.2207], ["O", "2i", 0.0786, 0.6444, 0.3364], ["O", "2i", 0.1384, 0.4139, 0.8473], ["O", "2i", 0.2922, 0.524, 0.193], ["O", "2i", 0.4455, 0.8747, 0.8624], ["N", "2i", 0.0957, 0.647, 0.7766], ["N", "2i", 0.176, 0.8021, 0.0397], ["N", "2i", 0.3627, 0.825, 0.0819], ["Cl", "2i", 0.4148, 0.7492, 0.5453]], "relaxed_in": "r²SCAN+rVV10", "starting_structure": "a measured one from the Crystallography Open Database"}, "ground_state": {"method": "r²SCAN+rVV10", "program": "our DFT code", "energy_above_hull_meV_per_atom": 351, "magnetic_order": "none"}, "notes_on_the_results": {"notes": ["The remaining notes are on the crystal's structure and ground state.", "Its volume ends 8% smaller than in the measured structure from which it began. The calculation leaves out thermal and zero-point expansion."]}, "run_times": {"this_property": ["Our DFT code, r²SCAN+rVV10 single point with density of states (60 atoms, 45 k-points, 350-point k-mesh for the density of states): 4.8 min on 16 vCPUs (Intel Xeon)."]}}